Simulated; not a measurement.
{"formula": "C13H21NO2S2", "space_group": "P2_1", "property": "electric field gradients and quadrupole couplings", "method": {"name": "r²SCAN+rVV10", "program": "dft", "known_error": "In our tests on 74 crystals, 83 quadrupole couplings of various elements lay typically 10% from the measured ones, and within 25% four times in five, though small ones can be far off."}, "notes": ["The gradients are for atoms at rest. Vzz is the tensor's principal value of largest size. A coupling is the size of eQVzz/h, for the isotope's tabulated quadrupole moment Q (Stone, IAEA, INDC(NDS)-0833, 2021). A site's number counts its element's sites in the structure's order.", "Our tests had no ²H, and no ¹⁴N in a molecule. Where water or a CH₃, NH₃ or NH₄ group turns, a measured coupling is an average, and can be far smaller.", "The remaining notes are on the crystal's structure and ground state.", "In a crystal of molecules, the gap in r²SCAN+rVV10 was typically 35 to 45% narrower than by G₀W₀ in our tests."], "caution": "Some of these results are doubtful; see the notes after them.", "structure": {"cell": {"a": 7.529, "b": 9.038, "c": 10.824, "beta": 109.84}, "sites": [["C", "2a", 0.0313, -0.0046, 0.1356], ["C", "2a", 0.0548, 0.4906, 0.6291], ["C", "2a", 0.1037, 0.9464, 0.0274], ["C", "2a", 0.1263, 0.0611, 0.3748], ["C", "2a", 0.139, 0.4024, 0.8633], ["C", "2a", 0.1889, 0.9898, 0.2688], ["C", "2a", 0.1808, 0.4233, 0.7375], ["C", "2a", 0.3182, 0, 0.7876], ["C", "2a", 0.3407, 0.3996, 0.589], ["C", "2a", 0.3458, 0.3728, 0.7144], ["C", "2a", 0.3955, 0.7923, 0.662], ["C", "2a", 0.3797, 0.5068, 0.2662], ["C", "2a", 0.4765, 0.9106, 0.7666], ["H", "2a", 0.0087, 0.4572, 0.0685], ["H", "2a", 0.0164, 0.6103, 0.886], ["H", "2a", 0.105, 0.1805, 0.3564], ["H", "2a", 0.1036, 0.2855, 0.8708], ["H", "2a", 0.2192, 0.0203, 0.0275], ["H", "2a", 0.2346, 0.0512, 0.472], ["H", "2a", 0.2287, 0.8743, 0.2945], ["H", "2a", 0.2609, 0.7811, 0.0065], ["H", "2a", 0.2148, 0.9275, 0.8069], ["H", "2a", 0.2462, 0.0624, 0.698], ["H", "2a", 0.3137, 0.0454, 0.2613], ["H", "2a", 0.2622, 0.44, 0.2731], ["H", "2a", 0.3083, 0.7138, 0.6924], ["H", "2a", 0.306, 0.8444, 0.5711], ["H", "2a", 0.3221, 0.5941, 0.1941], ["H", "2a", 0.3705, 0.08, 0.8672], ["H", "2a", 0.3828, 0.5252, 0.9732], ["H", "2a", 0.4457, 0.3732, 0.545], ["H", "2a", 0.4482, 0.5588, 0.362], ["H", "2a", 0.4644, 0.3203, 0.7881], ["H", "2a", 0.5069, 0.7309, 0.6408], ["O", "2a", 0.1683, 0.7977, 0.0502], ["O", "2a", 0.4432, 0.7243, 0.9478], ["N", "2a", 0.3046, 0.4347, 0.98], ["S", "2a", 0.136, 0.4877, 0.4986], ["S", "2a", 0.3985, 0.3018, 0.0833]], "relaxed_in": "r²SCAN+rVV10", "starting_structure": "a measured one from the Crystallography Open Database"}, "values": {"sites": {"C1": {"Vzz_1e21_V_per_m2": -0.61, "asymmetry": 0.73}, "C2": {"Vzz_1e21_V_per_m2": -2.09, "asymmetry": 0.35}, "C3": {"Vzz_1e21_V_per_m2": 3.5, "asymmetry": 0.12}, "C4": {"Vzz_1e21_V_per_m2": 0.79, "asymmetry": 0.25}, "C5": {"Vzz_1e21_V_per_m2": 2.98, "asymmetry": 0.32}, "C6": {"Vzz_1e21_V_per_m2": 0.63, "asymmetry": 0.83}, "C7": {"Vzz_1e21_V_per_m2": 1.65, "asymmetry": 0.34}, "C8": {"Vzz_1e21_V_per_m2": 0.92, "asymmetry": 0.26}, "C9": {"Vzz_1e21_V_per_m2": -2.03, "asymmetry": 0.51}, "C10": {"Vzz_1e21_V_per_m2": 2.14, "asymmetry": 0.15}, "C11": {"Vzz_1e21_V_per_m2": 0.91, "asymmetry": 0.56}, "C12": {"Vzz_1e21_V_per_m2": 0.92, "asymmetry": 0.85}, "C13": {"Vzz_1e21_V_per_m2": 2.15, "asymmetry": 0.03}, "H1": {"Vzz_1e21_V_per_m2": 2.65, "asymmetry": 0.05, "isotope": "2H", "quadrupole_coupling_size_MHz": 0.183, "highest_NQR_line_MHz": 0.14}, "H2": {"Vzz_1e21_V_per_m2": 2.59, "asymmetry": 0.01, "isotope": "2H", "quadrupole_coupling_size_MHz": 0.179, "highest_NQR_line_MHz": 0.135}, "H3": {"Vzz_1e21_V_per_m2": 2.67, "asymmetry": 0.02, "isotope": "2H", "quadrupole_coupling_size_MHz": 0.185, "highest_NQR_line_MHz": 0.139}, "H4": {"Vzz_1e21_V_per_m2": 2.56, "asymmetry": 0.07, "isotope": "2H", "quadrupole_coupling_size_MHz": 0.177, "highest_NQR_line_MHz": 0.136}, "H5": {"Vzz_1e21_V_per_m2": 2.67, "asymmetry": 0.06, "isotope": "2H", "quadrupole_coupling_size_MHz": 0.184, "highest_NQR_line_MHz": 0.141}, "H6": {"Vzz_1e21_V_per_m2": 2.77, "asymmetry": 0.03, "isotope": "2H", "quadrupole_coupling_size_MHz": 0.191, "highest_NQR_line_MHz": 0.145}, "H7": {"Vzz_1e21_V_per_m2": 2.72, "asymmetry": 0.01, "isotope": "2H", "quadrupole_coupling_size_MHz": 0.188, "highest_NQR_line_MHz": 0.141}, "H8": {"Vzz_1e21_V_per_m2": 3.51, "asymmetry": 0.16, "isotope": "2H", "quadrupole_coupling_size_MHz": 0.242, "highest_NQR_line_MHz": 0.191}, "H9": {"Vzz_1e21_V_per_m2": 2.81, "asymmetry": 0.03, "isotope": "2H", "quadrupole_coupling_size_MHz": 0.194, "highest_NQR_line_MHz": 0.147}, "H10": {"Vzz_1e21_V_per_m2": 2.79, "asymmetry": 0.03, "isotope": "2H", "quadrupole_coupling_size_MHz": 0.193, "highest_NQR_line_MHz": 0.146}, "H11": {"Vzz_1e21_V_per_m2": 2.76, "asymmetry": 0.03, "isotope": "2H", "quadrupole_coupling_size_MHz": 0.19, "highest_NQR_line_MHz": 0.144}, "H12": {"Vzz_1e21_V_per_m2": 2.77, "asymmetry": 0.03, "isotope": "2H", "quadrupole_coupling_size_MHz": 0.191, "highest_NQR_line_MHz": 0.145}, "H13": {"Vzz_1e21_V_per_m2": 2.75, "asymmetry": 0.03, "isotope": "2H", "quadrupole_coupling_size_MHz": 0.19, "highest_NQR_line_MHz": 0.144}, "H14": {"Vzz_1e21_V_per_m2": 2.81, "asymmetry": 0.03, "isotope": "2H", "quadrupole_coupling_size_MHz": 0.194, "highest_NQR_line_MHz": 0.147}, "H15": {"Vzz_1e21_V_per_m2": 2.7, "asymmetry": 0.03, "isotope": "2H", "quadrupole_coupling_size_MHz": 0.187, "highest_NQR_line_MHz": 0.141}, "H16": {"Vzz_1e21_V_per_m2": 2.73, "asymmetry": 0.04, "isotope": "2H", "quadrupole_coupling_size_MHz": 0.188, "highest_NQR_line_MHz": 0.143}, "H17": {"Vzz_1e21_V_per_m2": 3.07, "asymmetry": 0.2, "isotope": "2H", "quadrupole_coupling_size_MHz": 0.212, "highest_NQR_line_MHz": 0.17}, "H18": {"Vzz_1e21_V_per_m2": 3.01, "asymmetry": 0.08, "isotope": "2H", "quadrupole_coupling_size_MHz": 0.208, "highest_NQR_line_MHz": 0.16}, "H19": {"Vzz_1e21_V_per_m2": 2.77, "asymmetry": 0.03, "isotope": "2H", "quadrupole_coupling_size_MHz": 0.192, "highest_NQR_line_MHz": 0.145}, "H20": {"Vzz_1e21_V_per_m2": 2.86, "asymmetry": 0.06, "isotope": "2H", "quadrupole_coupling_size_MHz": 0.198, "highest_NQR_line_MHz": 0.151}, "H21": {"Vzz_1e21_V_per_m2": 2.79, "asymmetry": 0.03, "isotope": "2H", "quadrupole_coupling_size_MHz": 0.193, "highest_NQR_line_MHz": 0.146}, "O1": {"Vzz_1e21_V_per_m2": -16.6, "asymmetry": 0.94, "isotope": "17O", "quadrupole_coupling_size_MHz": 10.3, "highest_NQR_line_MHz": 2.74}, "O2": {"Vzz_1e21_V_per_m2": 14.1, "asymmetry": 0.22, "isotope": "17O", "quadrupole_coupling_size_MHz": 8.75, "highest_NQR_line_MHz": 2.6}, "N": {"Vzz_1e21_V_per_m2": -10.6, "asymmetry": 0.3, "Vzz_axis": "at 81° to the line to its nearest atom, an H", "isotope": "14N", "quadrupole_coupling_size_MHz": 5.23, "highest_NQR_line_MHz": 4.32}, "S1": {"Vzz_1e21_V_per_m2": 16.0, "asymmetry": 0.52, "isotope": "33S", "quadrupole_coupling_size_MHz": 26.9, "highest_NQR_line_MHz": 14.1}, "S2": {"Vzz_1e21_V_per_m2": -20.9, "asymmetry": 0.4, "isotope": "33S", "quadrupole_coupling_size_MHz": 35.0, "highest_NQR_line_MHz": 18.0}}}, "ground_state": {"method": "r²SCAN+rVV10", "program": "dft", "energy_above_hull_meV_per_atom": 146, "magnetic_order": "none"}, "notes_on_the_results": {"notes": ["By Löwdin's projections, N's p orbital along the axis of Vzz holds 1.76 electrons, and the two across it 1.23 each on average. These counts move charge from anions to cations, so they compare only between sites with like neighbours, and to about 0.03 electron. In our tests such counts followed large changes of a gradient, but not always those of about 10%.", "Where the asymmetry is near 1, Vzz's sign and axis say little.", "The remaining notes are on the crystal's structure and ground state.", "Its volume ends 6% smaller than in the measured structure from which it began. The calculation leaves out thermal and zero-point expansion."]}, "run_times": {"this_property": ["r²SCAN+rVV10 single point with electric field gradients (78 atoms, 60 k-points): 55 s on 16 vCPUs (Intel Xeon).", "r²SCAN+rVV10 single point (78 atoms, 60 k-points): 89 s on 16 vCPUs (Intel Xeon).", "Together these used 38 vCPU-minutes."]}}